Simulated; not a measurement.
{"formula": "PbSn3Cl8", "space_group": "Pm-3m", "property": "effective masses", "method": {"name": "r²SCAN+rVV10 without spin–orbit coupling or phonons, as the bare bands' conductivity masses, averaged over each edge's carriers at 300 K", "program": "The DFT code and BoltzTraP2 26.3.1", "known_error": "Without spin–orbit coupling, masses in compounds of Tl, Pb, Bi, Po or At can be far off, and in our tests on two lead chalcogenides were about four times the measured ones or more."}, "notes": ["The distance to the next band is the least at one k-point, among the states within 0.1 eV of the edge.", "Spin–orbit coupling on its heavy atoms can change the masses markedly.", "Spin–orbit coupling splits a degenerate valence top, and in our tests on nine cubic crystals made the holes' density-of-states mass 1.8 times lighter.", "The remaining notes are on the crystal's structure and ground state.", "Without spin–orbit coupling, the gap in r²SCAN+rVV10 of a halide of Tl or Pb is typically about 10% too narrow.", "With spin–orbit coupling a gap in r²SCAN+rVV10 is usually too narrow, so it needn't be nearer the real one than the gap without."], "caution": "Some of these results are doubtful; see the notes after them.", "values": {"electron_mass_mₑ": 0.48, "electron_density_of_states_mass_mₑ": 1.1, "effective_density_of_conduction_states_at_300_K_per_cm3": 2.9e+19, "conduction_bottom_at": "X", "distance_to_the_next_conduction_band_eV": 0.13, "hole_mass_mₑ": 1.3, "hole_density_of_states_mass_mₑ": 2.6, "effective_density_of_valence_states_at_300_K_per_cm3": 1.1e+20, "valence_top_at": "R", "distance_to_the_next_valence_band_eV": 0.0}, "structure": {"cell": {"a": 6.893}, "sites": [["Pb", "1a", 0, 0, 0], ["Sn", "3c", 0, 0.5, 0.5], ["Cl", "8g", 0.2515, 0.2515, 0.2515]], "relaxed_in": "r²SCAN+rVV10", "starting_structure": "a calculated one from the Alexandria database"}, "ground_state": {"method": "r²SCAN+rVV10", "program": "dft", "energy_above_hull_meV_per_atom": 63, "magnetic_order": "none"}, "notes_on_the_results": {"notes": ["Three bands meet at the valence top, to within 5 meV.", "With spin–orbit coupling the conduction bottom is at Γ, so the electrons' masses may differ from these.", "The remaining notes are on the crystal's structure and ground state.", "The crystal's relaxation began in space group R-3m with 12 atoms in the primitive cell, and ended within 0.03 Å of the higher symmetry of space group Pm-3m.", "The crystal's strongest bonds, judged by their lengths, formed layers before its relaxation, and now form a three-dimensional network."]}, "run_times": {"this_property": ["r²SCAN+rVV10 single point with band energies (12 atoms, 32 k-points, bands at 28 k-points): 13 s on 4 vCPUs (Intel Xeon).", "r²SCAN+rVV10 single point with band energies, 5 runs (12 atoms, 32 k-points): from 9 s (bands at 64 k-points) to 28 s (bands at 320 k-points) on 16 vCPUs (Intel Xeon), summing to 87 s.", "BoltzTraP2, band interpolation and Boltzmann transport (12 atoms, 9 bands, 484 irreducible k-points): 13 s on 4 vCPUs (Intel Xeon).", "Together these used 25 vCPU-minutes."]}}